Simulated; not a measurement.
{"fragment": "Mo(NH2)(CO)4", "formula": "MoC4H2NO4", "face": "β-Mo₂N(001)", "about": "Part of a network of reactions for the thermal atomic layer deposition of Mo2N on itself. The slab was cut from the crystal at rev-vdW-DF2's lattice (a = 4.244, c = 7.987 Å), and is 10.3 Å thick, with its lowest 67% of atoms held and Mo and N outermost. In rev-vdW-DF2 it had the lowest surface energy of 12 endings with the film's own formula, of 8 low-index faces that aren't polar, each in its smallest cell. In rev-vdW-DF2's tests of this slab with Cl, CO and an adatom, a finer k-mesh than the energies' moved an energy of adsorption by up to 0.03 eV (1.3%), a wider cell (where the site was the same) by 0.01 eV (0.4%), and more held layers by 0.01 eV (0.6%), where the percentages are of those energies' mean size. In rev-vdW-DF2 3.5% of the bulk crystal's phonon modes are imaginary, down to 125i cm⁻¹, so it may distort, though this slab didn't. By that functional's static energies this ending would take up more N wherever the film is stable, so a lone fragment here binds to a face that would probably be partly covered. Vibrations are taken on a rigid slab, so by the reduced mass the stretch of a bond to one of its N, other than H's, can be a quarter or more too low. The film is taken to be this form of the crystal, though it may grow in another, or be amorphous.", "method": "Plane-wave PAW DFT. rev-vdW-DF2 made the structures and vibrations, from starts that learned potentials proposed, and r²SCAN+rVV10, optB88-vdW and RPBE are single points on those structures. optB88-vdW is close kin to rev-vdW-DF2, so their agreement shows little, and RPBE has no dispersion, so it binds large fragments too weakly. A star marks what is adsorbed. Each fragment is alone in its cell on a clean face, where a film that grows is crowded and rough. Energies are electronic, with no zero-point energy unless they say so. The slab is Mo108N54, with its lowest 108 atoms held, in a cell of 1.62 nm² by 27.5 Å, with a dipole correction. Its k-mesh is 2×2 shifted for structures and 2×2 shifted for energies, which are extrapolated from a Gaussian smearing of 0.2 eV. Each energy had a search for lower electronic states. rev-vdW-DF2's also tested for a magnet, and the other methods have spin only where it found one. Free molecules and solids were relaxed in rev-vdW-DF2 too, in cells and meshes of their own, and each method has one cutoff for them and the slab. Atoms count as bonded within 1.22 times the sum of their covalent radii plus 0.1 Å, and hollows of different stacking aren't told apart. Wavenumbers are with the slab held still, so by the reduced mass the stretch of a bond to one of its atoms is too low, by up to about half where that atom is much the lighter.", "search": "The learned potential PET-MAD relaxed 112 starts, which were made by docking it at random sites. It then tried 96 changes to the lowest. Another learned potential relaxed 144 more starts. DFT relaxed 5 of the proposed structures. Its state came from none of those searches' starts, but from a second search or a saddle's descent.", "known_errors": ["Against 9 binding energies of H, O and small molecules on Ru, Rh and Ir, derived from measurements, the mean absolute error was 0.33 eV (29% of the mean size) in rev-vdW-DF2, 0.49 (43%) in r²SCAN+rVV10, 0.33 (29%) in optB88-vdW and 0.29 (25%) in RPBE. In rev-vdW-DF2, all of them were too strong. RPBE's error is mostly that of NH₃ and two alkanes, which it binds too weakly or not at all. In rev-vdW-DF2, 7 differences between them of over 0.2 eV (0.61 on average) were 25% off, and 100% had the right sign. So rev-vdW-DF2 missed our pass mark (0.2 eV and 25%, with differences under 50% off and 85% right in sign). Trends between faces are barely tested. No measured case had a halogen, a precursor or a large ligand, or was on Mo or a compound.", "In all 26 whole reactions that were checked against tabulated enthalpies (of metal halides, carbonyls and RuO₄), all four methods put the way from the gaseous precursor to the film too far uphill, by a mean 1.6 to 1.9 eV a molecule (47% to 57% of the mean size). Their spread doesn't show this error, and how it's shared among the steps is unknown.", "A random 75 early fragments were searched again, about three times as hard and from another seed. In rev-vdW-DF2 that found a state over 0.1 eV lower (3% of a mean formation energy) in 6 of them, by at most 0.8 eV. The larger ones among them had had about 50 to 65 starts on PET-MAD, where later ones have 112."], "first_starts_that_became_something_else_on_PET-MAD": {"Mo(NH2)(CO)3* + CO*": 43, "Mo(NH2)(CO)2* + 2 CO*": 7, "Mo(OCCO)(NH2)(CO)2*": 1, "Mo(NH2CO)(CO)3*": 1, "others": 1}, "formation_energy_eV": {"reaction": "Mo(solid) + 4 CH4(g) + 4 H2O(g) + NH3(g) → Mo(NH2)(CO)4* + 12.5 H2(g)", "rev-vdW-DF2": 3.35, "r²SCAN+rVV10": 3.93, "optB88-vdW": 2.91, "RPBE": 5.9, "range": "2.99 eV, 74% of their mean size (1.02 eV without RPBE)", "signs": "agree"}, "in_rev-vdW-DF2": {"bonded": "Mo to 4 Mo and 1 N; C to 4 Mo; O to 1 Mo (×2); C to 1 Mo (×2); N to 1 Mo", "bonds_to_the_slab_Å": {"Mo1–N(s)": [2.21], "Mo1–Mo(s)": [2.77, 2.91, 3.33, 3.43], "C2–Mo(s)": [2.14, 2.19, 2.24, 2.41], "O3–Mo(s)": [2.23], "C4–Mo(s)": [2.62], "C6–Mo(s)": [2.34], "O7–Mo(s)": [2.29], "N10–Mo(s)": [2.19]}, "own_bonds_Å": {"Mo1–O3": 2.26, "C2–O3": 1.38, "Mo1–C4": 1.99, "C4–O5": 1.17, "Mo1–C6": 1.98, "C6–O7": 1.23, "Mo1–C8": 2.01, "C8–O9": 1.15, "Mo1–N10": 2.28}, "bader_charge_e": -1.83, "bader_charges_e": {"Mo1": 1.47, "C2": -0.29, "O3": -1.05, "C4": 0.66, "O5": -1.13, "C6": 0.41, "O7": -1.17, "C8": 0.85, "O9": -1.1, "N10": -1.18}, "work_function_eV": {"clean": 4.16, "with_it": 4.54}, "d_band_centre_of_the_bonded_atoms_when_clean_eV": -0.3, "largest_move_of_a_slab_atom_Å": 0.25, "wavenumbers_cm-1": "43 54 57 111 125 139 150 169 174 251 258 329 357 373 396 416 429 439 451 461 480 496 530 533 540 543 590 745 790 928 1505 1528 1849 1983 3342 3418", "poses_and_their_eV_above_it_on_the_structures_mesh": [["Mo to 4 Mo and 1 N; C to 4 Mo; O to 1 Mo (×2); C to 1 Mo (×2); N to 1 Mo", 0.0], ["Mo to 4 Mo and 1 N; C to 2 Mo (×2); O to 2 Mo (×2); N to 1 Mo", 0.31], ["Mo to 4 Mo and 1 N; C to 3 Mo; O to 2 Mo; C to 1 Mo; O to 1 Mo; N to 1 Mo", 0.32], ["Mo to 4 Mo and 1 N; C to 1 Mo; O to 1 Mo; C to 3 Mo; O to 2 Mo; N to 1 Mo", 0.32], ["Mo to 4 Mo; C to 1 Mo (×3); N to 1 Mo", 0.55]], "structure_Å": "Mo1 0.00 0.00 1.87; C2 1.38 2.38 0.74; O3 0.40 2.22 1.70; C4 -0.58 -1.86 2.25; O5 -0.94 -2.86 2.75; C6 1.79 -0.84 1.71; O7 2.74 -1.61 1.85; C8 0.47 -0.01 3.83; O9 0.79 -0.06 4.94; N10 -2.23 0.49 1.96; H11 -2.38 1.43 2.34; H12 -2.76 -0.15 2.55; Mo(s) -0.52 -1.79 -0.37; Mo(s) -0.48 2.45 -0.33; N(s) -0.53 0.31 -0.25; Mo(s) 1.74 0.45 -0.24; Mo(s) -2.73 0.36 -0.16; Mo(s) 3.58 2.47 -0.24; Mo(s) 1.60 4.39 -0.23; Mo(s) 3.61 -1.79 -0.27"}, "notes_on_the_results": {"doubts": ["It has a ligand that touches its Mo only by another atom than the usual C, which is 2.97 Å away."]}, "run_times": ["a search for a fragment's poses with the learned potential PET-MAD (174 atoms): 4,039 s on 16 vCPUs (AMD EPYC).", "relaxations with a learned potential, and not DFT (174 atoms): 41 s on one shared H100.", "rev-vdW-DF2 relaxation of a slab, 6 runs (162 to 174 atoms): 446 to 4,098 s each on 16 vCPUs (Intel Xeon).", "rev-vdW-DF2 single point on a slab, with a search for lower electronic states, 3 runs (162 to 174 atoms): 73 to 2,202 s each on 16 vCPUs (AMD EPYC, Intel Xeon).", "r²SCAN+rVV10 single point on a slab, with a search for lower electronic states, 2 runs (162 to 174 atoms): 229 to 270 s each on 16 vCPUs (AMD EPYC).", "optB88-vdW single point on a slab, with a search for lower electronic states, 2 runs (162 to 174 atoms): 88 to 122 s each on 16 vCPUs (Intel Xeon).", "RPBE single point on a slab, with a search for lower electronic states, 2 runs (162 to 174 atoms): 68 to 257 s each on 16 vCPUs (AMD EPYC, Intel Xeon).", "rev-vdW-DF2 force constants of an adsorbate by finite differences in the DFT code, 2 runs (174 atoms): 1,847 to 4,080 s each on 16 vCPUs (AMD EPYC, Intel Xeon)."]}